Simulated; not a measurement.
{"material": "amorphous SiO₂/largely crystalline HfO₂ with an oxide layer of 75% Ta and 25% Ca", "family": "dipole layers between amorphous silica and largely crystalline hafnia", "design": {"dopant": "Ca", "codopant": "Ta", "share": 75}, "added_cations_1e14_per_cm2": {"Ca": 1.81, "Ta": 5.44}, "method": "Learned potentials made this structure. NEP89 quenched the two films, and PET-MAD relaxed them, and then, with every mass set to 25 u, melted the middle of the stack at 5000 K, held it at 3200 K for 4.5 ps, cooled it to 1400 K in 9 ps and then to 100 K, and relaxed it. r²SCAN at 500 eV (PAW, Γ point, dipole correction) then relaxed it for up to 12 steps, towards 0.12 eV/Å. Atoms tagged 0 stayed where the potentials put them, and those tagged 2 moved as one body. The undoped stacks' and crystalline oxides' values were calculated beforehand in the DFT code, with the same PAW files. A threshold shift is the vacuum step of a blank, which is the same stack with a layer of HfO₂, less this stack's.", "check_against_measurements": "This method missed its check: for six elements, differences between mean shifts were 0.32 V off, where 0.25 was allowed and predicting no change gives 0.44. That supports a large change's direction, and not its size. The other quantities are unchecked. No measured shift was compared for Ca.", "limits": "There is no silicon channel, gate metal or fixed charge, and the layer was put at the interface by hand. The potentials have no explicit long-range electrostatics. PET-MAD's energies favour large dipoles more than r²SCAN's do, so it probably exaggerates differences between layers. The slab's free faces can set its gap. The melt's height is fixed by an assumed volume for each oxide, which the added thickness mostly repeats.", "note": "This is one small glass. Its step scatters from glass to glass by 0.6 to 1.2 V, depending on the layer, so only the mean of many is a prediction. A state's shares are as the DFT code divides it among the atoms, and another division would give other shares.", "zero_of_the_shifts": "The blank only adds HfO₂ to HfO₂, which should shift nothing, yet its vacuum step lies 0.26 ± 0.05 V from that of the stack with no layer, for an unknown cause. So the zero of these shifts is unsure by about that much, and those from the blank were mostly more negative than the measured ones.", "threshold_shift_of_all_cells_V": {"mean": -0.268, "standard_error": 0.07, "cells": 128, "mean_from_the_stack_with_no_layer": -0.003}, "r2SCAN": {"vacuum_step_hafnia_less_silica_eV": -0.62, "slab_gap_eV": 4.124, "highest_filled_state_shares": {"O": 0.95, "Si": 0.0, "Hf": 0.05, "Ta": 0.0, "Ca": 0.0}, "lowest_empty_state_shares": {"O": 0.35, "Si": 0.01, "Hf": 0.09, "Ta": 0.55, "Ca": 0.0}, "threshold_shift_V": -1.765, "largest_force_left_eV_per_angstrom": 0.093, "dopants": {"Ca": {"effective_coordination_number": 4.73, "oxygen_bond_angstrom": 2.326, "share_of_its_oxygens_on_Si": 0.5, "share_of_its_oxygens_on_Hf": 0.38}, "Ta": {"effective_coordination_number": 4.95, "oxygen_bond_angstrom": 1.932, "share_of_its_oxygens_on_Si": 0.2, "share_of_its_oxygens_on_Hf": 0.73}}, "Si_O_Si_bridges": 43, "oxygens_on_one_Si": 10, "O_O_bonds": 0}, "structure_from_the_learned_potentials": {"cell_angstrom": [10.5, 10.5, 30.0], "elements": "O Si Si Si O O O Si O O O Si Si O Si O Si Si Si O Si O O Si O O O Si Si O O O O O Si O O Si O O Si O O O O Si O O Si O O O O Si O Si O O O Si Si O O Si O O O O O O O O Hf O O Hf O O O O Hf O O Hf Hf O Hf O O O Hf O Hf O O O O O Hf O Hf O O O Hf O O Hf O O Hf Hf O O Hf O O O O Hf Hf O O O O Hf O Hf O O Hf O O O Hf O O O Hf O Hf O O Hf O O O O Ta O O Ta O Ta O O O O Ta O Ta Ca O O O Ca O O Ta", "tags": "1110001111100100011011100101100111000101100000110010101100000111001000012121221112122112221111122121211122121111212222112211112222121122222211211111111111111111111111111", "positions_angstrom": [[5.141, 0.963, 14.1], [4.232, 4.121, 11.763], [6.411, 7.368, 9.42], [1.159, 3.825, 6.239], [6.919, 7.622, 6.254], [6.469, 1.469, 6.476], [10.177, 4.256, 10.262], [9.049, 3.667, 11.293], [7.415, 4.811, 18.51], [9.728, 0.142, 13.815], [3.241, 8.828, 11.189], [8.874, 3.632, 6.564], [10.361, 4.846, 8.739], [2.902, 0.365, 12.903], [3.841, 4.795, 6.043], [1.033, 4.197, 7.825], [7.846, 0.888, 7.153], [8.329, 1.245, 10.13], [4.388, 9.556, 10.325], [4.77, 3.497, 5.644], [6.948, 5.763, 11.988], [9.902, 1.198, 9.898], [2.069, 6.686, 15.159], [8.081, 8.376, 7.138], [1.217, 0.791, 8.475], [8.303, 4.842, 12.127], [1.856, 8.238, 7.656], [6.431, 7.723, 14.469], [0.442, 0.016, 9.634], [8.982, 2.022, 6.858], [10.392, 9.069, 9.108], [5.672, 4.785, 12.132], [5.546, 8.475, 10.185], [6.833, 7.014, 13.022], [2.26, 1.358, 7.373], [3.602, 4.779, 7.642], [3.718, 9.927, 8.866], [8.92, 1.159, 12.837], [2.317, 4.683, 5.45], [7.951, 2.801, 10.441], [4.4, 1.024, 12.644], [7.567, 8.204, 8.698], [1.594, 2.268, 6.224], [10.159, 4.002, 5.613], [4.715, 6.122, 5.721], [6.066, 3.047, 6.527], [1.617, 8.531, 13.11], [8.201, 0.431, 11.544], [0.318, 7.854, 8.132], [0.245, 6.421, 8.905], [1.12, 10.285, 11.084], [8.157, 9.908, 6.597], [5.77, 1.311, 16.579], [4.162, 3.597, 8.584], [9.774, 2.543, 12.327], [1.677, 8.194, 14.696], [7.372, 3.883, 6.002], [3.384, 2.216, 8.185], [7.768, 0.681, 8.739], [3.17, 9.232, 7.49], [5.41, 7.195, 6.731], [4.054, 4.022, 10.136], [7.006, 6.326, 10.474], [2.182, 9.623, 12.101], [5.585, 6.609, 8.246], [2.811, 0.039, 6.596], [4.929, 0.302, 11.252], [9.612, 7.793, 7.011], [8.996, 4.578, 7.887], [4.389, 8.449, 6.799], [5.712, 3.369, 8.099], [0.101, 4.763, 14.343], [4.133, 0.011, 24.121], [4.023, 8.895, 20.453], [5.605, 0.012, 22.736], [5.486, 8.671, 19.137], [2.84, 8.768, 24.493], [8.125, 7.01, 22.542], [7.756, 8.594, 14.963], [6.75, 7.108, 18.947], [9.292, 1.881, 17.711], [8.128, 3.511, 22.543], [8.797, 6.062, 16.047], [4.133, 3.512, 24.124], [6.717, 5.264, 23.028], [6.882, 8.718, 20.914], [3.336, 3.256, 20.414], [5.6, 7.012, 22.734], [0.034, 1.761, 24.544], [0.033, 8.763, 24.547], [4.272, 10.187, 15.747], [9.893, 9.197, 17.153], [8.018, 3.66, 20.2], [0.476, 2.074, 16.628], [1.53, 5.248, 20.727], [2.879, 0.012, 22.535], [5.281, 8.76, 24.549], [1.539, 8.709, 20.912], [9.385, 3.511, 24.124], [6.653, 10.388, 19.046], [1.466, 5.266, 23.022], [4.3, 6.96, 18.854], [9.347, 8.756, 20.421], [0.648, 5.034, 17.249], [1.47, 1.763, 23.021], [0.349, 7.015, 22.731], [5.288, 3.415, 19.509], [6.72, 1.762, 23.029], [6.123, 6.492, 15.449], [7.258, 1.799, 20.961], [8.227, 7.003, 20.38], [0.283, 8.77, 18.974], [5.605, 3.512, 22.737], [6.82, 5.29, 20.87], [1.469, 8.764, 23.02], [0.354, 0.013, 22.73], [0.031, 5.263, 24.547], [5.278, 5.263, 24.55], [9.525, 0.531, 19.155], [5.704, 1.583, 18.589], [9.383, 7.012, 24.124], [8.131, 0.006, 22.543], [3.255, 1.293, 16.733], [1.859, 1.822, 20.933], [1.502, 7.037, 18.909], [8.104, 10.445, 20.451], [2.877, 3.514, 22.54], [9.388, 0.009, 24.123], [8.091, 5.264, 24.497], [8.094, 1.764, 24.498], [2.644, 10.492, 20.389], [2.837, 5.268, 24.493], [5.187, 4.966, 17.33], [2.621, 3.692, 15.394], [6.718, 8.762, 23.027], [2.873, 7.021, 22.538], [0.352, 3.514, 22.731], [2.841, 1.765, 24.492], [4.13, 7.014, 24.122], [5.281, 1.762, 24.55], [2.905, 7.036, 20.366], [8.389, 0.667, 16.149], [8.091, 8.761, 24.5], [7.132, 5.007, 16.488], [3.116, 4.841, 12.641], [1.681, 10.135, 18.739], [7.677, 1.817, 13.612], [9.615, 6.818, 18.816], [0.124, 5.945, 15.668], [2.468, 3.532, 18.633], [5.192, 8.745, 14.533], [0.26, 5.319, 19.23], [4.803, 9.448, 17.45], [5.51, 5.411, 19.131], [4.176, 2.571, 12.287], [4.134, 1.293, 19.864], [0.048, 8.022, 15.011], [7.541, 2.336, 18.59], [2.174, 2.75, 16.912], [2.479, 9.346, 15.455], [6.8, 2.174, 15.228], [4.062, 5.379, 14.996], [8.114, 3.185, 16.204], [5.974, 3.801, 15.036], [4.064, 5.243, 20.548], [1.553, 3.433, 13.377], [9.372, 5.245, 20.657], [9.847, 3.494, 19.007], [9.216, 9.592, 15.472]]}, "structure_after_r2SCAN": {"cell_angstrom": [10.5, 10.5, 30.0], "elements": "O Si Si Si O O O Si O O O Si Si O Si O Si Si Si O Si O O Si O O O Si Si O O O O O Si O O Si O O Si O O O O Si O O Si O O O O Si O Si O O O Si Si O O Si O O O O O O O O Hf O O Hf O O O O Hf O O Hf Hf O Hf O O O Hf O Hf O O O O O Hf O Hf O O O Hf O O Hf O O Hf Hf O O Hf O O O O Hf Hf O O O O Hf O Hf O O Hf O O O Hf O O O Hf O Hf O O Hf O O O O Ta O O Ta O Ta O O O O Ta O Ta Ca O O O Ca O O Ta", "tags": "1110001111100100011011100101100111000101100000110010101100000111001000012121221112122112221111122121211122121111212222112211112222121122222211211111111111111111111111111", "positions_angstrom": [[5.01, 0.904, 13.927], [4.103, 4.053, 11.737], [6.406, 7.362, 9.415], [1.159, 3.825, 6.239], [6.919, 7.622, 6.254], [6.469, 1.469, 6.476], [10.159, 4.268, 10.274], [8.959, 3.693, 11.251], [6.743, 4.667, 18.289], [9.438, 0.141, 13.753], [3.189, 8.705, 11.142], [8.874, 3.632, 6.564], [10.361, 4.846, 8.739], [2.828, 0.148, 12.936], [3.841, 4.795, 6.043], [1.033, 4.197, 7.825], [7.846, 0.888, 7.153], [8.306, 1.274, 10.106], [4.333, 9.482, 10.312], [4.77, 3.497, 5.644], [6.785, 5.654, 11.91], [9.887, 1.183, 9.928], [1.559, 6.638, 15.073], [8.081, 8.376, 7.138], [1.217, 0.791, 8.475], [8.199, 4.845, 12.083], [1.856, 8.238, 7.656], [5.936, 7.648, 14.26], [0.432, 0.018, 9.624], [8.982, 2.022, 6.858], [10.392, 9.069, 9.108], [5.619, 4.546, 12.01], [5.544, 8.462, 10.19], [6.477, 6.903, 12.886], [2.26, 1.358, 7.373], [3.602, 4.779, 7.642], [3.718, 9.927, 8.866], [8.693, 1.217, 12.808], [2.317, 4.683, 5.45], [7.923, 2.841, 10.328], [4.206, 0.968, 12.534], [7.567, 8.204, 8.698], [1.594, 2.268, 6.224], [10.159, 4.002, 5.613], [4.715, 6.122, 5.721], [6.066, 3.047, 6.527], [1.355, 8.367, 12.93], [8.04, 0.479, 11.49], [0.318, 7.854, 8.132], [0.245, 6.421, 8.905], [1.152, 10.292, 11.042], [8.157, 9.908, 6.597], [5.264, 1.185, 16.372], [4.162, 3.597, 8.584], [9.632, 2.54, 12.28], [1.201, 8.132, 14.538], [7.372, 3.883, 6.002], [3.384, 2.216, 8.185], [7.768, 0.681, 8.739], [3.17, 9.232, 7.49], [5.41, 7.195, 6.731], [3.941, 4.014, 10.11], [6.934, 6.244, 10.413], [2.096, 9.464, 12.048], [5.585, 6.609, 8.246], [2.811, 0.039, 6.596], [4.796, 0.284, 11.178], [9.612, 7.793, 7.011], [8.996, 4.578, 7.887], [4.389, 8.449, 6.799], [5.712, 3.369, 8.099], [-0.275, 4.753, 14.068], [3.303, -0.156, 23.824], [3.251, 8.727, 20.133], [4.775, -0.155, 22.439], [4.74, 8.497, 18.836], [2.01, 8.602, 24.196], [7.296, 6.843, 22.245], [7.231, 8.574, 14.713], [5.999, 6.941, 18.627], [8.72, 1.764, 17.542], [7.299, 3.344, 22.246], [8.251, 5.959, 15.692], [3.303, 3.345, 23.827], [5.887, 5.097, 22.731], [6.076, 8.54, 20.614], [2.638, 3.062, 20.17], [4.77, 6.846, 22.437], [-0.796, 1.594, 24.247], [-0.796, 8.596, 24.25], [3.791, 10.105, 15.454], [9.228, 9.018, 16.939], [7.273, 3.502, 19.952], [-0.079, 1.858, 16.448], [0.745, 5.137, 20.458], [2.05, -0.154, 22.238], [4.451, 8.593, 24.252], [0.756, 8.566, 20.62], [8.555, 3.344, 23.827], [5.919, 10.196, 18.743], [0.637, 5.099, 22.725], [3.541, 6.787, 18.567], [8.55, 8.584, 20.184], [-0.022, 4.882, 17.011], [0.64, 1.597, 22.724], [-0.481, 6.848, 22.434], [4.59, 3.278, 19.227], [5.89, 1.595, 22.732], [5.594, 6.457, 15.278], [6.387, 1.617, 20.65], [7.444, 6.839, 20.098], [-0.45, 8.638, 18.792], [4.775, 3.346, 22.44], [6.032, 5.141, 20.586], [0.639, 8.597, 22.723], [-0.476, -0.154, 22.434], [-0.798, 5.096, 24.25], [4.448, 5.096, 24.253], [8.831, 0.342, 18.955], [5.052, 1.455, 18.368], [8.553, 6.845, 23.827], [7.301, -0.161, 22.246], [2.777, 1.185, 16.544], [1.104, 1.669, 20.628], [0.753, 6.899, 18.625], [7.327, 10.275, 20.167], [2.048, 3.347, 22.243], [8.558, -0.157, 23.826], [7.262, 5.097, 24.2], [7.264, 1.597, 24.202], [1.916, 10.351, 20.099], [2.008, 5.101, 24.196], [4.56, 4.842, 17.039], [2.084, 3.577, 15.195], [5.889, 8.595, 22.73], [2.043, 6.854, 22.241], [-0.477, 3.347, 22.434], [2.011, 1.598, 24.196], [3.3, 6.847, 23.825], [4.452, 1.595, 24.253], [2.151, 6.873, 20.078], [7.847, 0.594, 15.925], [7.262, 8.594, 24.203], [6.608, 4.928, 16.28], [3.032, 4.858, 12.593], [0.958, 9.988, 18.458], [7.453, 1.939, 13.504], [8.85, 6.681, 18.551], [-0.397, 5.868, 15.438], [1.82, 3.36, 18.382], [4.684, 8.655, 14.21], [-0.503, 5.201, 18.979], [4.208, 9.193, 17.062], [4.769, 5.259, 18.854], [3.823, 2.492, 12.192], [3.435, 1.131, 19.621], [-0.44, 7.98, 14.749], [6.906, 2.157, 18.364], [1.607, 2.58, 16.674], [1.946, 9.328, 15.27], [6.398, 2.064, 15.083], [3.55, 5.344, 14.967], [7.656, 3.127, 16.119], [5.558, 3.704, 14.875], [3.295, 5.074, 20.255], [1.285, 3.531, 13.113], [8.597, 5.108, 20.408], [9.167, 3.347, 18.814], [8.708, 9.514, 15.261]]}, "run_times": ["melt and quench of 2 cells with the learned potential PET-MAD, 64 runs (169 atoms): 2,121 to 4,996 s each on 4 vCPUs (AMD EPYC, Intel Xeon).", "r²SCAN relaxation, 128 runs (169 atoms): 104 to 1,045 s each on 16 vCPUs (AMD EPYC, Intel Xeon).", "HSE06 single point, 4 runs (169 atoms): 406 to 755 s each on 16 vCPUs (AMD EPYC)."]}